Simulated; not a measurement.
{"formula": "RbCu2ThCl8", "space_group": "P-1", "property": "relaxed structure and formation energy", "method": {"name": "r²SCAN+U+rVV10 (U = 3 eV on Cu)", "program": "our DFT code", "known_error": "On oxides, oxysalts and halides of mono- and divalent Cu in our tests, each left out of the fit of its elements' energies, it missed measured formation enthalpies by 0.02 eV per atom on average. Its competing phases and elements may have used any of our builds. Put on one zero, their energies agreed within 0.13 meV per atom in nine of ten, but about one magnetic run in fifty ended in another state."}, "notes": ["The values with spin–orbit coupling rest on a further run, with no atom moved and the spins started along c. All the others leave it out. In our tests on ThN and ThTe, the coupling raised the formation energy by 0.01 eV per atom in our DFT code, but by 0.06 and 0.03 in VASP.", "The hull is built from a list of measured and predicted phases of these elements, in the same method. Most of those were relaxed by a learned potential and then loosely by DFT, which in a few left the potential's cell as it was.", "The energies of the metals with a U, and of O₂, F₂ and Cl₂, each have a shift that is fitted to measured formation enthalpies.", "A label such as Cl1 counts that element's sites, in the structure's order.", "The formation energy is relative to bcc Rb, Cu's fitted energy, fcc Th and Cl₂'s fitted energy.", "Our list of phases has no other structure of this formula, so none was compared.", "Thorium has no stable isotope, so this crystal is radioactive.", "Its gap is called direct or indirect in the zone of the magnetic cell, which is twice as large as the crystal's primitive cell and folds its bands.", "In our tests on five chlorides and bromides, the gap in r²SCAN with a U was up to 1.5 eV too narrow.", "r²SCAN+U+rVV10 can choose the wrong magnetic order, or give one to a crystal that really has none."], "caution": "Some of these results are doubtful; see the notes after them.", "values": {"formation_energy_eV_per_atom": -1.646, "energy_above_hull_meV_per_atom": 105, "band_gap_eV": 0.34, "gap_is_direct": true, "least_direct_gap_eV": 0.34, "density_g_per_cm3": 3.68, "volume_Å3_per_atom": 27.4, "magnetic_order": "antiferromagnetic", "kind_of_order_is_decided_in_this_method": true, "net_moment_μB_per_formula_unit": 0.0, "formation_energy_with_spin_orbit_eV_per_atom": -1.646, "band_gap_with_spin_orbit_eV": 0.34, "dimensions_of_bonding": 3, "is_polar": false, "nearest_neighbours_Å": {"Cu–Cl": 2.24, "Th–Cl": 2.63, "Rb–Cl": 3.36}, "neighbours": {"Rb": "10 Cl at 3.36 to 3.85 Å and 4 Cu (2 at 3.73 and 2 at 3.86 Å) [2 more Cl at 4.24 Å]", "Cu": "4 Cl at 2.24 to 2.39 Å [CuCl₄, with angles of 93 to 153°]", "Th": "6 Cl (2 at 2.63, 2 at 2.71 and 2 at 2.75 Å) [ThCl₆ octahedron, angles 83 to 97°]", "Cl1": "1 Th at 2.63 Å and 1 Rb at 3.38 Å", "Cl2": "1 Cu at 2.33 Å, 1 Th at 2.75 Å and 2 Rb at 3.65 and 3.85 Å", "Cl3": "2 Cu at 2.24 and 2.27 Å (87° apart) and 1 Rb at 3.36 Å", "Cl4": "1 Cu at 2.39 Å, 1 Th at 2.71 Å and 1 Rb at 3.44 Å"}, "shortest_distances_of_other_pairs_Å": {"Cu–Cu": 3.11}, "lowest_mixture_of_other_formulas": [{"formula": "Rb2ThCl6", "space_group": "C2/c", "share_of_atoms": 0.375, "formation_energy_eV_per_atom": -2.461, "structure_is_by_analogy": true}, {"formula": "CuCl2", "space_group": "C2/m", "share_of_atoms": 0.25, "formation_energy_eV_per_atom": -0.754, "structure_is_from": "the Materials Project"}, {"formula": "ThCl4", "space_group": "I4_1/a", "share_of_atoms": 0.208, "formation_energy_eV_per_atom": -2.499, "structure_is_from": "the Materials Project"}, {"formula": "CuCl", "space_group": "F-43m", "share_of_atoms": 0.167, "formation_energy_eV_per_atom": -0.718, "structure_is_from": "the Materials Project"}], "energy_above_that_mixture_meV_per_atom": 105}, "structure": {"cell": {"a": 6.919, "b": 6.506, "c": 8.965, "alpha": 58.95, "beta": 82.85, "gamma": 72.14}, "sites": [["Rb", "1a", 0, 0, 0], ["Cu", "2i", 0.4452, 0.0751, 0.1425], ["Th", "1b", 0, 0, 0.5], ["Cl", "2i", 0.2023, 0.6672, 0.4109], ["Cl", "2i", 0.1611, 0.3198, 0.2055], ["Cl", "2i", 0.3732, 0.279, 0.8515], ["Cl", "2i", 0.3148, 0.8978, 0.7022]], "relaxed_in": "r²SCAN+U+rVV10 (U = 3 eV on Cu)", "before_relaxation": {"source": "a calculated one from the Alexandria database", "space_group": "P-1", "cell": {"a": 7.316, "b": 7.625, "c": 8.78, "alpha": 67.51, "beta": 88.11, "gamma": 64.26}, "sites": [["Rb", "1a", 0, 0, 0], ["Cu", "2i", 0.4603, 0.0746, 0.1445], ["Th", "1b", 0, 0, 0.5], ["Cl", "2i", 0.1741, 0.6852, 0.4048], ["Cl", "2i", 0.1779, 0.21, 0.2675], ["Cl", "2i", 0.3183, 0.233, 0.8678], ["Cl", "2i", 0.3254, 0.8139, 0.7502]]}}, "notes_on_the_results": {"notes": ["DFT reaches this structure both by itself and after a learned potential has taken the relaxation's first steps. No distortion of lower symmetry was looked for, except any that an order of spins or orbitals brings, so the crystal may be unstable against one.", "The crystal's relaxation moved far from the starting structure.", "Through its 4 Cl, Cu shares an edge with 1 Cu, and corners with 2 Th. Through its 6 Cl, Th shares corners with 4 Cu. That count leaves out Rb.", "The crystal's strongest bonds, judged by their lengths, formed layers before its relaxation, and now form a three-dimensional network. A bond that joins them, Rb–Cl, has shortened from 5.11 to 3.65 Å.", "Occupations of the d shells' natural orbitals, out of 1 for each spin, with U = 3 eV on Cu: Cu, majority 1.00 × 3, 0.99 × 2 and minority 1.00 × 3, 0.99, 0.71.", "The electrons with a U may settle in several states, and this is the lowest that a search found in this cell.", "Spin–orbit coupling changes the gap by at most a third, and on average narrows the direct gaps by under a third of the least one, so the bands are taken not to be inverted by it."]}, "run_times": {"relaxation_and_ground_state": ["The learned potential PET-MAD, first guess at the structure, which DFT may not use (12 atoms): 19 s on 4 vCPUs (AMD EPYC).", "Our DFT code, r²SCAN+U+rVV10 single point, 40 runs: from 7 s (12 atoms, 72 k-points, light settings) to 81 s (24 atoms, 36 k-points, spin-polarised, light settings) on 16 vCPUs, summing to 16 min.", "Our DFT code, r²SCAN+U+rVV10 search for the lowest filling of the orbitals, 2 runs (12 atoms, spin-polarised, light settings): 45 s (12 k-points) and 77 s (8 k-points) on 4 vCPUs (Intel Xeon).", "Our DFT code, r²SCAN+U+rVV10 search for the lowest filling of the orbitals (24 atoms, 6 k-points, spin-polarised, light settings): 14 s on 16 vCPUs (Intel Xeon).", "Our DFT code, r²SCAN+U+rVV10 relaxation, 4 runs (12 atoms, spin-polarised): from 10 s (36 k-points, 2 steps) to 70 s (72 k-points, 10 steps) on 16 vCPUs, summing to 2.6 min.", "Our DFT code, r²SCAN+U+rVV10 single point with band energies, 3 runs (24 atoms, spin-polarised): from 79 s (24 k-points, bands at 13 k-points) to 2.0 min (72 k-points, bands at 82 k-points) on 16 vCPUs (Intel Xeon), summing to 5.1 min.", "Our DFT code, r²SCAN+U+rVV10+SOC single point with band energies, 2 runs (24 atoms, 24 k-points): 62 s (with a search for the band edges over many further k-points) and 75 s (bands at 13 k-points) on 16 vCPUs (Intel Xeon).", "Together these used 7.2 vCPU-hours."]}}